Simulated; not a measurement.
{"formula": "CaAuSi", "space_group": "Imm2", "property": "relaxed structure and formation energy", "method": {"name": "r²SCAN", "program": "our DFT code", "known_error": "On alloys and other crystals with few anions or none in our tests, it missed measured formation enthalpies by 0.05 eV per atom and volumes by 1.5% on average. Its competing phases and elements may have used one too. Put on one zero, their energies agreed within 0.13 meV per atom in nine of ten, but about one magnetic run in fifty ended in another state."}, "notes": ["A learned potential took the relaxation's first steps, and DFT finished it. No distortion of lower symmetry was looked for, except any that an order of spins or orbitals brings, so the crystal may be unstable against one.", "The values with spin–orbit coupling rest on a further run, with no atom moved. All the others leave it out. In our tests on six compounds, our DFT code and VASP differed by 0.01 eV per atom on average in the coupling's effect on the formation energy.", "The hull is built from a list of measured and predicted phases of these elements, in the same method. Most of those were relaxed by a learned potential and then loosely by DFT, which in a few left the potential's cell as it was.", "In our tests the cohesive energies of 22 transition metals missed by 0.4 eV per atom on average, and a compound carries its elements' errors in proportion.", "The states at the Fermi level are averaged over about 0.1 eV.", "A label such as Ca1 counts that element's sites, in the structure's order.", "The formation energy is relative to fcc Ca, fcc Au and diamond Si."], "values": {"formation_energy_eV_per_atom": -0.744, "energy_above_hull_meV_per_atom": 0, "cohesive_energy_eV_per_atom": 4.14, "band_gap_eV": 0.0, "states_at_fermi_level_per_eV_per_atom": 0.29, "unenhanced_sommerfeld_coefficient_mJ_per_K2_per_mol_of_atoms": 0.68, "density_g_per_cm3": 7.33, "volume_Å3_per_atom": 20.03, "magnetic_order": "none", "formation_energy_with_spin_orbit_eV_per_atom": -0.766, "band_gap_with_spin_orbit_eV": 0.0, "states_at_fermi_level_with_spin_orbit_per_eV_per_atom": 0.29, "dimensions_of_bonding": 3, "is_polar": true, "nearest_neighbours_Å": {"Si–Si": 2.54, "Au–Si": 2.58, "Ca–Au": 3.01, "Ca–Si": 3.01}, "neighbours": {"Ca1": "6 Si (4 at 3.01 and 2 at 3.19 Å), 6 Au (4 at 3.12 and 2 at 3.26 Å) and 2 Ca at 3.59 Å", "Ca2": "6 Au (2 at 3.01 and 4 at 3.13 Å), 6 Si (2 at 3.09 and 4 at 3.33 Å) and 2 Ca at 3.59 Å", "Au": "3 Si (2 at 2.58 and 1 at 2.63 Å), 6 Ca at 3.01 to 3.26 Å and 1 Au at 3.15 Å", "Si": "1 Si at 2.54 Å, 3 Au (2 at 2.58 and 1 at 2.63 Å) and 6 Ca at 3.01 to 3.33 Å"}, "lowest_mixture_of_other_formulas": [{"formula": "Ca4Au5Si3", "space_group": "Cm", "share_of_atoms": 0.667, "formation_energy_eV_per_atom": -0.759, "structure_is_by_analogy": true}, {"formula": "Ca2AuSi3", "space_group": "Fmmm", "share_of_atoms": 0.333, "formation_energy_eV_per_atom": -0.688, "structure_is_by_analogy": true}], "energy_above_that_mixture_meV_per_atom": -9}, "structure": {"cell": {"a": 4.445, "b": 7.085, "c": 7.632}, "sites": [["Ca", "2a", 0, 0, 0], ["Ca", "2b", 0, 0.5, 0.0755], ["Au", "4d", 0, 0.2221, 0.3745], ["Si", "4d", 0, 0.3207, 0.7071]], "relaxed_in": "r²SCAN", "before_relaxation": {"source": "a calculated one from the Open Quantum Materials Database", "space_group": "Imm2", "cell": {"a": 4.476, "b": 7.111, "c": 7.69}, "sites": [["Ca", "2a", 0, 0, 0], ["Ca", "2b", 0, 0.5, 0.0749], ["Au", "4d", 0, 0.2219, 0.3748], ["Si", "4d", 0, 0.3208, 0.7066]]}}, "notes_on_the_results": {"notes": ["Another structure of this formula, one from the Materials Project in space group P-6m2, lies 33 meV per atom above the crystal.", "The relaxed crystal is itself among the listed phases, one from OQMD.", "No lower state came from starting with parallel spins."]}, "run_times": {"relaxation_and_ground_state": ["The learned potential PET-MAD, first guess at the structure, which DFT may not use (6 atoms): 11 s on 4 vCPUs (Intel Xeon).", "Our DFT code, r²SCAN single point, 5 runs (6 atoms): from 9 s (75 k-points, spin-polarised) to 26 s (768 k-points) on 4 vCPUs (AMD EPYC), summing to 79 s.", "Our DFT code, r²SCAN relaxation (6 atoms, 320 k-points, 5 steps): 23 s on 4 vCPUs (AMD EPYC).", "Our DFT code, r²SCAN single point with band energies (6 atoms, 360 k-points, bands at 317 k-points): 19 s on 16 vCPUs (AMD EPYC).", "Our DFT code, r²SCAN single point with density of states (6 atoms, 192 k-points, 1,536-point k-mesh for the density of states): 24 s on 4 vCPUs (AMD EPYC).", "Our DFT code, r²SCAN+SOC single point with density of states (6 atoms, 192 k-points, 1,536-point k-mesh for the density of states): 39 s on 16 vCPUs (AMD EPYC).", "Together these used 25 vCPU-minutes."]}}